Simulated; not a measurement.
{"formula": "Sr5GaSi2", "space_group": "I4/mcm", "property": "altermagnetism and spin splitting", "method": {"name": "r²SCAN", "program": "dft", "known_error": "Its classing of a given order agreed with a second analysis for all 137 antiferromagnets in our tests, so it is as sure as the calculated order and structure."}, "caution": "The crystal's structure or ground state is in some doubt; see the notes after the results.", "structure": {"cell": {"a": 8.155, "c": 16.178}, "sites": [["Sr", "4c", 0, 0, 0], ["Sr", "16l", 0.1781, 0.6781, 0.1377], ["Ga", "4a", 0, 0, 0.25], ["Si", "8h", 0.3936, 0.8936, 0]], "relaxed_in": "r²SCAN", "starting_structure": "a calculated one from the Alexandria database"}, "values": {"is_altermagnet": false, "largest_spin_moment_within_a_sphere_μB": 0.44}, "ground_state": {"method": "r²SCAN", "program": "dft", "energy_above_hull_meV_per_atom": 25, "magnetic_order": "antiferromagnetic", "kind_of_order_is_decided_in_this_method": false}, "notes_on_the_results": {"notes": ["In the calculated order, spins are parallel out to 5.77 Å, and opposed in all of the Ga–Ga pairs at 8.09 Å and in none at 8.15 Å. The real crystal's pattern can be another.", "It isn't an altermagnet, since a translation takes one spin's atoms to the other's, which makes the two spins' bands the same at every k-point. None of the orders that were searched is one.", "The remaining notes are on the crystal's structure and ground state.", "The magnetic order is undecided, since the lowest states are too close to rank with confidence. DFT often gives a metal weak moments that the real one lacks, so this one's may not be real."]}}